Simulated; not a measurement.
{"formula": "Cs2RbAu3Sb2", "space_group": "R-3m", "property": "orbital make-up of the electronic states", "method": {"name": "r²SCAN+rVV10, with Löwdin's projections of the states", "program": "our DFT code", "known_error": "In our tests on 61 crystals, our DFT code and VASP agreed within 0.05 eV on a centre and 1 point on a share nine times in ten, but another choice of orbitals often changes a share by 10 to 60% of itself, and typically moves a centre by 0.1 eV, or by 0.3 for an early metal's d and 0.7 for a metal's p."}, "notes": ["Our DFT code projects the states on free atoms' orbitals, made orthogonal by Löwdin's method, and our own script averages over energy, so counts and shares are approximate.", "A shell's centre is the mean energy of the middle 80% of its filled states, over all its element's atoms, and its marks are the means around their 10% and 90% points. Its count includes its share of the bonds, so a formally empty shell has one too.", "The shares of the highest filled and the lowest empty state are means over any states that are degenerate with them. Those within 0.3 eV can differ, since a flatter band nearby can outweigh that state.", "The empty d shell of Cs isn't projected on, so the other atoms' shares take in part of that weight.", "These states are calculated without spin–orbit coupling, which would split Au 5d, Cs 5p, Rb 4p and Sb 5p.", "The remaining notes are on the crystal's structure and ground state.", "The gap in r²SCAN+rVV10 is typically 20 to 30% too narrow, by our tests."], "caution": "Some of these results are doubtful; see the notes after them.", "values": {"filled_shells": {"Cs 5p": {"electrons_per_atom": 6.0, "centre_eV": -9.09, "lower_mark_eV": -9.8, "upper_mark_eV": -8.4}, "Rb 4p": {"electrons_per_atom": 6.0, "centre_eV": -12.35, "lower_mark_eV": -12.4, "upper_mark_eV": -12.3}, "Au 5d": {"electrons_per_atom": 9.8, "centre_eV": -3.39, "lower_mark_eV": -4.4, "upper_mark_eV": -2.4}, "Sb 5s": {"electrons_per_atom": 1.7, "centre_eV": -8.56, "lower_mark_eV": -10.0, "upper_mark_eV": -3.7}, "Sb 5p": {"electrons_per_atom": 4.2, "centre_eV": -1.65, "lower_mark_eV": -4.6, "upper_mark_eV": -0.3}}, "shares_within_0.3_eV_of_the_valence_band_top_percent": {"Sb 5p": 77, "Au 5d": 14, "the rest": 9}, "shares_within_0.3_eV_of_the_conduction_band_bottom_percent": {"Sb 5p": 6, "Sb 5s": 3, "Au 5d": 1, "the rest": 89}, "shares_of_the_highest_filled_state_percent": {"Sb 5p": 82, "Au 5d": 13, "the rest": 5}, "shares_of_the_lowest_empty_state_percent": {"Sb 5p": 17, "Sb 5s": 4, "the rest": 79}}, "structure": {"cell": {"a": 6.645, "c": 22.144}, "sites": [["Cs", "6c", 0, 0, 0.4177], ["Rb", "3a", 0, 0, 0], ["Au", "9d", 0.5, 0, 0.5], ["Sb", "6c", 0, 0, 0.2498]], "relaxed_in": "r²SCAN+rVV10", "starting_structure": "a calculated one from the Open Quantum Materials Database"}, "ground_state": {"method": "r²SCAN+rVV10", "program": "our DFT code", "energy_above_hull_meV_per_atom": 32, "magnetic_order": "none"}, "notes_on_the_results": {"notes": ["Energies are from the valence-band top, and states are counted down to −12 eV, or −17 for Cs 5p, Rb 4p, Sb 5s and Sb 5p. A shell may have gaps between its marks, so its centre is a mean and needn't be a level. Weight in a distant band can pull a mark far out, and the centre too.", "The highest energy at which Cs 5p holds most of the states is −8.46 eV, with no empty range between that and the next filled states. The highest energy at which Rb 4p holds most of the states is −12.26 eV, and the next band begins 2.15 eV above that.", "The rest of the states lies in shells that aren't named, such as most elements' outer s, or in no orbital, as between the atoms. At the conduction-band bottom it is so large that the named shells are a poor description. Most metals' empty p shells aren't projected on, so their neighbours' counts and shares take in part of that weight."]}, "run_times": {"this_property": ["Our DFT code, r²SCAN+rVV10 single point with density of states (8 atoms, 5×5×5 k-mesh, 10×10×10 k-mesh for the density of states): 36 s on 16 vCPUs (Intel Xeon)."]}}